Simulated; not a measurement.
{"formula": "Cu3SbS2", "space_group": "C2/m", "property": "electric field gradients and quadrupole couplings", "method": {"name": "r²SCAN", "program": "dft", "known_error": "In our tests on 74 crystals, 83 quadrupole couplings of various elements lay typically 10% from the measured ones, and within 25% four times in five, though small ones can be far off."}, "notes": ["The gradients are for atoms at rest. Vzz is the tensor's principal value of largest size. A coupling is the size of eQVzz/h, for the isotope's tabulated quadrupole moment Q (Stone, IAEA, INDC(NDS)-0833, 2021). A site's number counts its element's sites in the structure's order.", "Spin–orbit coupling is left out, which can move the gradients at and beside Sb. In our tests it moved some heavy elements' by next to nothing, and Bi's in Bi₂Se₃ by over half."], "caution": "Some of these results are doubtful; see the notes after them.", "structure": {"cell": {"a": 20.608, "b": 3.813, "c": 5.924, "beta": 106.2}, "sites": [["Cu", "4i", 0.0527, 0, 0.1912], ["Cu", "4i", 0.2723, 0, 0.2044], ["Cu", "4i", 0.3867, 0, 0.1064], ["Sb", "4i", 0.3743, 0, 0.5701], ["S", "4i", 0.0564, 0, 0.8077], ["S", "4i", 0.2865, 0, 0.8086]], "relaxed_in": "r²SCAN", "starting_structure": "a calculated one from the Alexandria database"}, "values": {"sites": {"Cu1": {"Vzz_1e21_V_per_m2": 5.11, "asymmetry": 0.66, "Vzz_axis": "along b", "isotope": "63Cu", "quadrupole_coupling_size_MHz": 27.2, "highest_NQR_line_MHz": 14.5}, "Cu2": {"Vzz_1e21_V_per_m2": 5.63, "asymmetry": 0.63, "Vzz_axis": "at 83° to its shortest bond (to S)", "isotope": "63Cu", "quadrupole_coupling_size_MHz": 30.0, "highest_NQR_line_MHz": 15.9}, "Cu3": {"Vzz_1e21_V_per_m2": 9.0, "asymmetry": 0.33, "Vzz_axis": "at 89° to its shortest bond (to S)", "isotope": "63Cu", "quadrupole_coupling_size_MHz": 47.9, "highest_NQR_line_MHz": 24.4}, "Sb": {"Vzz_1e21_V_per_m2": 38.7, "asymmetry": 0.74, "isotope": "121Sb", "quadrupole_coupling_size_MHz": 508, "highest_NQR_line_MHz": 140}, "S1": {"Vzz_1e21_V_per_m2": -0.85, "asymmetry": 0.59, "isotope": "33S", "quadrupole_coupling_size_MHz": 1.43, "highest_NQR_line_MHz": 0.757}, "S2": {"Vzz_1e21_V_per_m2": 6.64, "asymmetry": 0.99, "isotope": "33S", "quadrupole_coupling_size_MHz": 11.1, "highest_NQR_line_MHz": 6.42}}}, "ground_state": {"method": "r²SCAN", "program": "dft", "energy_above_hull_meV_per_atom": 98, "magnetic_order": "none"}, "notes_on_the_results": {"notes": ["By Löwdin's projections, Cu1's d orbitals hold 9.69 electrons, and dxy + dx²−y² − (dxz + dyz)/2 − dz² is −0.03, with z along the axis of Vzz; Cu2's d orbitals hold 9.73 electrons, and dxy + dx²−y² − (dxz + dyz)/2 − dz² is +0.04, with z along the axis of Vzz; Cu3's d orbitals hold 9.70 electrons, and dxy + dx²−y² − (dxz + dyz)/2 − dz² is +0.02, with z along the axis of Vzz. These counts move charge from anions to cations, so they compare only between sites with like neighbours, and to about 0.03 electron. A positive imbalance makes Vzz more positive, but uneven p orbitals, which aren't counted, often outweigh it.", "At Sb, S1 and S2, a coarser mesh of k-points may change the gradient by up to a quarter, or by 0.04 × 10²¹ V/m² where it is small.", "Where the asymmetry is near 1, Vzz's sign and axis say little."]}, "run_times": {"this_property": ["r²SCAN single point with electric field gradients, 2 runs (12 atoms): 25 s (405 k-points) and 72 s (972 k-points) on 16 vCPUs (Intel Xeon).", "r²SCAN single point (12 atoms, 405 k-points): 50 s on 16 vCPUs (Intel Xeon).", "Together these used 39 vCPU-minutes."]}}